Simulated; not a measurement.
{"subject": "SiGe with S on 6.25% of the Si sites (1.5×10²¹ cm⁻³)", "series": ["Dopants on 6.25% of the Si sites of SiGe (1.5×10²¹ cm⁻³)", "S on Si in SiGe"], "host": {"name": "SiGe", "space_group": "F-43m", "conventional_vectors_ang": {"a": [5.547, 0.0, 0.0], "b": [0.0, 5.547, 0.0], "c": [0.0, 0.0, 5.547]}, "about": "Its lattice was relaxed beforehand in our DFT code, with r²SCAN. It's an ordered model of an alloy whose real crystals are usually disordered.", "conduction_edge_at": "0.83 of the way from Γ to X", "valence_edge_at": "Γ"}, "cell": {"about": "One neutral dopant in a periodic cell with the undoped lattice, so the dopants form an ordered array, all of them substitutional, with no pairs, clusters or compensating defects. It doesn't show whether so much can be dissolved, or how much of it would be active in a real sample. In particular, one neutral dopant can't form a negative DX centre by taking another's electron.", "formula": "Ge16Si15S", "nearest_dopants_apart_ang": 9.6, "vectors_ang": [[-5.547, 5.547, 5.547], [5.547, -5.547, 5.547], [5.547, 5.547, -5.547]]}, "structure": {"method": "r²SCAN in VASP 6.6.1 (our patched build), on a k-mesh of 3×3×3, through Γ, with our own optimiser. PBEsol first relaxed 6 starts with no symmetry in a cell of 64 atoms: the dopant on its site, with its neighbours moved out or in, with a bond broken in either of two ways, and shaken. r²SCAN then relaxed the lowest few there, each with the symmetry that it nearly had, and the best once more with no symmetry and a bond stretched. The lowest, and up to three others that might be lower at this concentration, were then relaxed in this cell. A form with less symmetry is taken only if it's lower by about 0.03 eV. In r²SCAN, a dopant whose valence differs from the replaced atom's began with a moment, and unless one is given lost it, or was lower without it. A hybrid's own relaxation, which wasn't run, might trap a carrier that this leaves free.", "known_error": "The search can miss a lower form for a dopant with two or more spare electrons. ", "site": "Si site, beside 4 Ge", "point_group": "-43m", "keeps_the_site's_symmetry": true, "dopant's_move_ang": 0.0, "bonds_ang": ["Ge 2.527", "Ge 2.527", "Ge 2.527", "Ge 2.527"], "the_replaced_atom's_bonds_ang": ["Ge 2.402", "Ge 2.402", "Ge 2.402", "Ge 2.402"], "atoms_near_the_dopant_ang": ["S 0.000 0.000 0.000", "Ge -1.459 1.459 1.459", "Ge -1.459 -1.459 -1.459", "Ge 1.459 1.459 -1.459", "Ge 1.459 -1.459 1.459", "Si -0.018 -2.779 2.779", "Si -0.018 2.779 -2.779", "Si -2.779 -0.018 2.779", "Si 2.779 2.779 0.018", "Si 2.779 0.018 2.779", "Si -2.779 2.779 -0.018", "Si 0.018 2.779 2.779", "Si 0.018 -2.779 -2.779", "Si 2.779 -0.018 -2.779", "Si 2.779 -2.779 -0.018", "Si -2.779 0.018 -2.779", "Si -2.779 -2.779 0.018"], "other_forms": [{"energy_over_it_eV": 0.2, "site": "Si site, beside 4 Ge", "point_group": "3m", "keeps_the_site's_symmetry": false, "dopant's_move_ang": 0.96, "bonds_ang": ["Ge 2.388", "Ge 2.388", "Ge 2.388", "Ge 3.153"]}], "notes": ["Another site or form lies close, and the other methods might prefer it."]}, "lattice_strain": {"method": "r²SCAN in VASP 6.6.1 (our patched build): the doped cell's stress, less the undoped cell's and corrected for the plane waves' cutoff and the forces left on its atoms, over the host's stiffness. This is the strain that would free the cell, to first order, averaged over the dopant's orientations. It includes the free carriers' own effect. The bands below are at the undoped lattice, and the gap's further change is the undoped host's under this strain, in r²SCAN.", "known_error": "Against measured lattices, for 17 dopants in Si, Ge, diamond, GaAs, GaSb and two oxides, the median error in the strain over the dopants' density was 0.25 Å³, or 9%, with every sign right, which passed our check. In those oxides, Nb's in SrTiO₃ was 1% too large, and Sn's in In₂O₃ 37% too small. It has no layered host.", "mean_linear_strain_percent": 0.169, "linear_strain_over_the_dopants'_density_ang3": 1.15, "gap's_further_change_eV": 0.008}, "bands": {"method": "Each method is a self-consistent run in VASP 6.6.1 (our patched build) on the structure above, with a Gaussian smearing of 0.08 eV and no spin–orbit coupling. Our own script unfolds its orbitals by projecting them on the host's Bloch states. A doped cell's band edge is where most of the weight of the host's edge state has gone, so the dopant's own states may lie in the gap beyond it. Where the dopant splits degenerate states, an edge or valley is the mean of those that fold onto one k-point of the cell. Changes are from the same cell with no dopant, and an edge's own shift is against the mean potential at the cores of the host's atoms beyond the dopant's neighbours. A share on an atom is that of the weight within all the atoms' spheres. Carriers count as free where over half of their orbital (or 35%, if that gives a whole number of them) lies on the host's few states nearest the edge, or nearly all on its nearest dozen, and the edge itself holds some. Two filled orbitals that share one such state evenly count as one. The plane waves reach 330 eV, with the PAW files Ge_GW, S_GW and Si_GW. Levels are from the doped cell's valence edge, and their ranges are over the k-points that were run. The dopant's own are the states with over a quarter of their weight on it, within the energies that were looked at. For these levels, an edge that isn't well defined is taken as the undoped cell's, aligned by the potential at the cores, or, in a cell with no free carriers or partly filled band, as its lowest empty level, if that is higher.", "known_error": "Which of a dopant's carriers are bound, and its own levels, weren't checked against measurements, and one dopant in a cell can't be a mixture of charge states. Mo on 6.25% of In₂O₃'s In sites has no free electrons here in HSE06, though measured Mo-doped films have 2 to 5×10²⁰ cm⁻³. In our tests on F in ZnO and Al in Si, a cutoff of 620 eV with finer grids moved the meta-GGAs' change of gap, Fermi level and mass by at most 1%. For Al in 54 atoms of Si, a finer k-mesh moved HSE06's by 3%, 1% and under 1%. The array's shape matters. For 147 dopants in two shapes of cell, scaled to one concentration, r²SCAN's change of gap differed by a median of 0.012 eV (28% of it), and for one in ten by over 0.04 eV, or more than its own size.", "HSE06, a screened hybrid": {"k_mesh": "2×2×2, shifted off Γ", "spin": "It was run without spin.", "outcome": "The dopant mixes so strongly with the host's conduction band that its electrons are neither clearly free nor clearly bound, so they are given no number, Fermi level or mass.", "undoped_gap_eV": 1.091, "conduction_edge": {"note": "It isn't well defined, since the dopant spreads its weight over levels that lie well apart.", "split_between": [{"shift_eV": -0.447, "weight_percent": 49}, {"shift_eV": 0.161, "weight_percent": 44}]}, "valence_edge": {"shift_eV": -0.2, "weight_kept_percent": 91, "on_the_dopant_percent": 3.1}, "gap_between_the_cell's_filled_and_empty_bands_at_the_k_points_run_eV": 0.078, "next_valleys": [{"band": "conduction", "at": "L", "from_the_edge_when_undoped_eV": 0.426, "change_eV": null}], "impurity_bands_in_the_gap": [{"range_at_its_few_k_points_eV": [0.44, 1.21], "on_the_dopant_percent": 11, "on_its_neighbours_percent": 38, "can_hold_electrons": 2}], "energies_looked_at_eV": [-1.1, 3.2], "notes": ["Its k-mesh is too coarse to give a wide band's mean level or filling, and may part one such band into several entries."]}, "r²SCAN, a meta-GGA": {"k_mesh": "6×6×6, shifted off Γ", "spin": "It was run without spin.", "outcome": "The dopant mixes so strongly with the host's conduction band that its electrons are neither clearly free nor clearly bound, so they are given no number, Fermi level or mass.", "undoped_gap_eV": 0.774, "conduction_edge": {"note": "It isn't well defined, since the dopant spreads its weight over levels that lie well apart.", "split_between": [{"shift_eV": -0.335, "weight_percent": 56}, {"shift_eV": 0.194, "weight_percent": 37}]}, "valence_edge": {"shift_eV": -0.2, "weight_kept_percent": 90, "on_the_dopant_percent": 3.5}, "gap_between_the_cell's_filled_and_empty_bands_at_the_k_points_run_eV": -0.008, "next_valleys": [{"band": "conduction", "at": "L", "from_the_edge_when_undoped_eV": 0.421, "change_eV": null}], "impurity_bands_in_the_gap": [{"mean_eV": 0.79, "range_eV": [0.24, 1.0], "filled_percent": 97, "on_the_dopant_percent": 13, "on_its_neighbours_percent": 42, "can_hold_electrons": 2}], "energies_looked_at_eV": [-1.1, 2.8], "notes": ["The cell's own gap is negative, as its filled and empty bands overlap."]}, "TASK, a meta-GGA made for band gaps": {"k_mesh": "6×6×6, shifted off Γ", "spin": "It was run without spin.", "outcome": "The dopant mixes so strongly with the host's conduction band that its electrons are neither clearly free nor clearly bound, so they are given no number, Fermi level or mass.", "undoped_gap_eV": 1.105, "conduction_edge": {"note": "It isn't well defined, since the dopant spreads its weight over levels that lie well apart.", "split_between": [{"shift_eV": -0.419, "weight_percent": 50}, {"shift_eV": 0.144, "weight_percent": 39}, {"shift_eV": 0.77, "weight_percent": 8}]}, "valence_edge": {"shift_eV": -0.213, "weight_kept_percent": 91, "on_the_dopant_percent": 3.5}, "gap_between_the_cell's_filled_and_empty_bands_at_the_k_points_run_eV": 0.059, "next_valleys": [{"band": "conduction", "at": "L", "from_the_edge_when_undoped_eV": 0.541, "change_eV": null}], "impurity_bands_in_the_gap": [{"mean_eV": 1.04, "range_eV": [0.51, 1.24], "filled_percent": 98, "on_the_dopant_percent": 14, "on_its_neighbours_percent": 44, "can_hold_electrons": 2}], "energies_looked_at_eV": [-1.2, 3.1]}, "LAK, a meta-GGA made for gaps and bonding": {"k_mesh": "6×6×6, shifted off Γ", "spin": "It was run without spin.", "outcome": "The dopant mixes so strongly with the host's conduction band that its electrons are neither clearly free nor clearly bound, so they are given no number, Fermi level or mass.", "undoped_gap_eV": 1.112, "conduction_edge": {"note": "It isn't well defined, since the dopant spreads its weight over levels that lie well apart.", "split_between": [{"shift_eV": -0.379, "weight_percent": 50}, {"shift_eV": 0.152, "weight_percent": 42}]}, "valence_edge": {"shift_eV": -0.195, "weight_kept_percent": 91, "on_the_dopant_percent": 3.2}, "gap_between_the_cell's_filled_and_empty_bands_at_the_k_points_run_eV": 0.071, "next_valleys": [{"band": "conduction", "at": "L", "from_the_edge_when_undoped_eV": 0.45, "change_eV": null}], "impurity_bands_in_the_gap": [{"mean_eV": 1.05, "range_eV": [0.54, 1.25], "filled_percent": 99, "on_the_dopant_percent": 13, "on_its_neighbours_percent": 44, "can_hold_electrons": 2}], "energies_looked_at_eV": [-1.0, 3.1]}}, "run_times": ["PBEsol relaxation of a doped cell in VASP, 6 runs (64 atoms): 243 to 337 s each on 8 vCPUs (AMD EPYC, Intel Xeon).", "r²SCAN relaxation of a doped cell in VASP, 3 runs (64 atoms): 412 to 569 s each on 16 vCPUs (AMD EPYC, Intel Xeon).", "r²SCAN relaxation of a doped cell in VASP (64 atoms): 811 s on 32 vCPUs (AMD EPYC).", "r²SCAN relaxation of a doped cell in VASP, 2 runs (32 atoms): 236 to 397 s each on 8 vCPUs (AMD EPYC).", "r²SCAN bands of the doped cell in VASP (32 atoms): 372 s on 8 vCPUs (Intel Xeon).", "r²SCAN stress of the doped cell in VASP (32 atoms): 570 s on 8 vCPUs (Intel Xeon).", "r²SCAN stress of the undoped cell in VASP (32 atoms): 295 s on 8 vCPUs (AMD EPYC).", "r²SCAN bands of the undoped cell in VASP (32 atoms): 483 s on 8 vCPUs (AMD EPYC).", "r²SCAN bands of the undoped cell with carriers in a uniform background in VASP (32 atoms): 500 s on 8 vCPUs (AMD EPYC).", "TASK bands of the doped cell in VASP (32 atoms): 415 s on 8 vCPUs (AMD EPYC).", "TASK bands of the undoped cell in VASP (32 atoms): 493 s on 8 vCPUs (AMD EPYC).", "TASK bands of the undoped cell with carriers in a uniform background in VASP (32 atoms): 432 s on 8 vCPUs (AMD EPYC).", "LAK bands of the doped cell in VASP (32 atoms): 434 s on 8 vCPUs (AMD EPYC).", "LAK bands of the undoped cell in VASP (32 atoms): 402 s on 8 vCPUs (AMD EPYC).", "LAK bands of the undoped cell with carriers in a uniform background in VASP (32 atoms): 445 s on 8 vCPUs (AMD EPYC).", "HSE06 bands of the doped cell in VASP (32 atoms): 629 s on 16 vCPUs (Intel Xeon).", "HSE06 bands of the undoped cell in VASP (32 atoms): 517 s on 16 vCPUs (AMD EPYC).", "HSE06 bands of the undoped cell with carriers in a uniform background in VASP (32 atoms): 551 s on 16 vCPUs (AMD EPYC)."]}